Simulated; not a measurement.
{"film": "amorphous In–Zn oxide (In:Zn = 1:3)", "defect": "one added H", "method": "Plane-wave PAW DFT in VASP 6.6.1, with the potentials In_d, Ga_d_GW, Zn, O and H, at 450 eV, in a periodic amorphous cell of about 72 metal atoms, made self-consistent at the one k-point (¼, ¼, ¼). Each run begins with a rough one in PBEsol, which in a charged cell gives a BRMIX warning, as it starts from neutral atoms. Every run is a single point at a structure that r²SCAN relaxed in our DFT code, in a cell that a learned potential had quenched. A defect's structure is a minimum from a search about one site. It needn't be the lowest there, nor its charge the stable one. The cell has one defect for about 100 O, and a uniform background cancels any charge. Its O are matched to the perfect film's by the least movement, which also names any vacant site, and a distance from the defect is from the nearest of that site and its H. r²SCAN and LAK are meta-GGAs, and HSE06 is a screened hybrid. A hyperfine coupling, as ESR or ENDOR sees it, is between the cell's one unpaired electron and a nucleus, with the atoms at rest, scalar relativity and no spin–orbit coupling. It has an isotropic (Fermi contact) part and a dipolar one, and its principal values include both. The core's polarisation is included for O, and left out for the metals. The nuclear g-factors are 5.586 for ¹H, −0.758 for ¹⁷O, 1.231 for ¹¹⁵In, 1.344 for ⁶⁹Ga and 0.350 for ⁶⁷Zn, from PySCF's table. An atom's spin is that within its own sphere, so the atoms' spins add up to less than one, and H's small sphere holds only about 37% of a neutral H atom's. The spread is the share of the atoms over which the spin lies, by the participation ratio of their spins' sizes. The pattern's standard deviation is that in field of all the ESR lines together, resolved splittings included, from the couplings of all the cell's In, Ga and H, taken as those isotopes, over all directions, at a g of 2 and in a much greater field. It isn't one line's width, and where one nucleus gives most of it, ESR may see separate lines. In, Ga and Zn count as bonded to O within 2.65, 2.35 and 2.5 Å, and to H within 2.45, 2.2 and 2.25, and H to O within 1.3.", "film's_making": "The film is modelled by 7 cubic, periodic and stoichiometric cells of 153 atoms, with no surface and no hydrogen of their own. A learned potential cooled each from a melt, at 30 K/ps from 1,900 to 700 K, at no pressure. Most compositions were cooled more slowly, but those like this one then tend to crystallise. 3 more of this film's cells were dropped for beginning to crystallise. r²SCAN relaxed the cells to zero pressure, though a cube keeps a shear stress of about 1 GPa, and aged them: it put a vacancy (neutral, and +2) or a proton at each O, or a hydride beside each metal atom, relaxed, undid that and relaxed again, and kept any form that was over 0.04 eV lower with no O–O or metal–metal bond. A wider search can still find lower ones. A sputtered or ALD film isn't made so, and its structure may differ.", "known_errors": "Such a form is almost never the stable one, and many sites have none. Of about 2,100, 99% lay over the mean of the two neighbouring charges in HSE06, and a neutral H atom by 1.7 to 3.2 eV. In eight small radicals in r²SCAN, each element's largest principal values were on average within 3% of those of PySCF with all electrons. In another, whose spin lies in a p orbital of O, r²SCAN's isotropic part there was 50% too large, and HSE06's 4%. At a Zn with spin in its d shell, the core's term that is left out can exceed the isotropic coupling. In six defects' cells in r²SCAN, four k-points moved the largest isotropic coupling by at most 3%, though in three the gap closed, so a larger cell, which wasn't tried, might not hold the electron so. LAK's and HSE06's values are at r²SCAN's structure, and would differ at their own. No second code has repeated a film.", "lab_check": "Against the largest principal values at ten nuclei, of interstitial Zn in ZnSe, H in CaF₂, muonium in MgO and the radicals ZnH, GaO and InO, HSE06's median miss was 5%, with eight within 30%, which passes our bars of 15% and three quarters. r²SCAN's was 5%, and LAK's 6%. But the only Ga and In among them, in GaO and InO, were 46 and 68% too small in HSE06, 30 and 44% in r²SCAN, and 10 and 12% in LAK. We found no measured coupling of a vacancy, or in a film.", "series": "Hyperfine couplings: added H atoms in amorphous In–Zn oxide (In:Zn = 1:3)", "cell": {"name": "cell 1, site 91", "atoms_with_no_defect": "In18 Zn54 O81", "side_Å": 12.35, "film's_density_g/cm³": 6.03}, "charge": "0", "hydrogen_is": "H on metal", "about_this_form": ["This form is a minimum in r²SCAN, but not in HSE06. Relaxing it in HSE06 in our DFT code led to another structure, with a move of 1.3 Å and a formation energy about 2.2 eV lower, whose highest electron lies in the conduction band. All values here, HSE06's included, are at r²SCAN's structure."], "electrons": "one fewer than O²⁻, OH⁻, H⁻ and H₂ need, as with a neutral H atom or a hole on O", "spin's_spread": {"r²SCAN": 0.055, "LAK": 0.054, "HSE06": 0.043}, "atom_with_the_most_spin_in_its_sphere": {"r²SCAN": "H 153", "LAK": "H 153", "HSE06": "H 153"}, "nuclei,_which_are_any_H_and_the_atoms_with_the_most_spin_or_contact_density": [{"nucleus": "¹H of atom 153", "neighbours_(and_how_many_O_each_metal_has)": "Zn at 1.72 Å (4 O), Zn at 2.02 Å (4 O), Zn at 2.02 Å (4 O); nearest O at 2.13 and 2.39 Å", "spin_in_s,_p_and_d": {"r²SCAN": "0.182 0.001 0.000", "LAK": "0.182 0.001 0.000", "HSE06": "0.218 0.000 0.000"}, "isotropic_coupling_MHz": {"HSE06": 833}, "principal_values_MHz": {"HSE06": [829, 834, 836]}}, {"nucleus": "¹⁷O of atom 101", "neighbours_(and_how_many_O_each_metal_has)": "Zn at 2.02 Å (4 O), Zn at 2.03 Å (4 O), Zn at 2.10 Å (4 O), Zn at 2.14 Å (4 O), Zn at 2.29 Å (5 O); H at 2.13 Å", "from_the_defect_Å": 2.13, "in_the_perfect_film": "Zn at 1.98 Å (4 O), Zn at 2.00 Å (4 O), Zn at 2.06 Å (4 O), Zn at 2.09 Å (4 O)", "moved_from_there_Å": 0.24, "spin_in_s,_p_and_d": {"r²SCAN": "0.005 0.149 0.000", "LAK": "0.006 0.161 0.000", "HSE06": "0.007 0.166 0.000"}, "isotropic_coupling_MHz": {"HSE06": -43}, "principal_values_MHz": {"HSE06": [-11, -12, -106]}}, {"nucleus": "¹⁷O of atom 107", "neighbours_(and_how_many_O_each_metal_has)": "Zn at 1.97 Å (4 O), Zn at 1.99 Å (4 O), Zn at 2.00 Å (4 O), Zn at 2.06 Å (4 O)", "from_the_defect_Å": 2.39, "in_the_perfect_film": "Zn at 1.98 Å (4 O), Zn at 1.99 Å (4 O), Zn at 2.01 Å (4 O), Zn at 2.02 Å (4 O)", "moved_from_there_Å": 0.12, "spin_in_s,_p_and_d": {"r²SCAN": "0.005 0.075 0.000", "LAK": "0.005 0.077 0.000", "HSE06": "0.005 0.075 0.000"}, "isotropic_coupling_MHz": {"HSE06": -39.9}, "principal_values_MHz": {"HSE06": [-25.2, -25.4, -69.0]}}, {"nucleus": "⁶⁷Zn of atom 47", "neighbours": "O at 1.90, 2.06, 2.09 and 2.10 Å; H at 1.72 Å; nearest metal Zn at 2.86 Å", "from_the_defect_Å": 1.72, "in_the_perfect_film": "O at 1.92, 2.01, 2.03 and 2.06 Å; nearest metal Zn at 2.96 Å", "moved_from_there_Å": 0.07, "spin_in_s,_p_and_d": {"r²SCAN": "0.008 0.006 0.062", "LAK": "0.008 0.005 0.066", "HSE06": "0.008 0.009 0.055"}, "isotropic_coupling_MHz": {"HSE06": 33.5}, "principal_values_MHz": {"HSE06": [20.6, 29.7, 50.2]}}, {"nucleus": "⁶⁷Zn of atom 37", "from_the_defect_Å": 2.02, "in_the_perfect_film": "O at 1.91, 1.98, 2.00 and 2.06 Å; nearest metal Zn at 2.95 Å", "moved_from_there_Å": 0.08, "spin_in_s,_p_and_d": {"r²SCAN": "-0.005 -0.003 0.018", "LAK": "-0.005 -0.004 0.018", "HSE06": "-0.006 -0.004 0.016"}, "isotropic_coupling_MHz": {"HSE06": -27.4}, "principal_values_MHz": {"HSE06": [-23.1, -28.5, -30.7]}}, {"nucleus": "⁶⁷Zn of atom 51", "neighbours": "O at 1.90, 1.95, 2.03 and 2.14 Å; H at 2.02 Å; nearest metal Zn at 2.83 Å", "from_the_defect_Å": 2.02, "in_the_perfect_film": "O at 1.90, 1.94, 2.02 and 2.06 Å; nearest metal Zn at 2.80 Å", "moved_from_there_Å": 0.05, "spin_in_s,_p_and_d": {"r²SCAN": "-0.005 -0.005 0.018", "LAK": "-0.005 -0.006 0.019", "HSE06": "-0.005 -0.005 0.015"}, "isotropic_coupling_MHz": {"HSE06": -22.9}, "principal_values_MHz": {"HSE06": [-20.3, -22.4, -25.9]}}, {"nucleus": "⁶⁷Zn of atom 59", "neighbours": "O at 1.87, 1.94, 2.00 and 2.10 Å; nearest metal Zn at 2.83 Å", "from_the_defect_Å": 3.14, "in_the_perfect_film": "O at 1.87, 1.96, 2.01 and 2.09 Å; nearest metal Zn at 2.80 Å", "moved_from_there_Å": 0.08, "spin_in_s,_p_and_d": {"r²SCAN": "-0.001 -0.002 0.004", "LAK": "-0.002 -0.002 0.004", "HSE06": "-0.001 -0.002 0.002"}, "isotropic_coupling_MHz": {"HSE06": -5.7}, "principal_values_MHz": {"HSE06": [-5.1, -5.7, -6.2]}}], "ESR_pattern's_standard_deviation_mT": {"whole": {"r²SCAN": 12.8, "LAK": 12.7, "HSE06": 14.9}, "without_the_nucleus_that_adds_most": {"r²SCAN": 1.2, "LAK": 1.3, "HSE06": 1.3}}, "run_times": ["r²SCAN single point with spin, and hyperfine couplings, in VASP (154 atoms): 1,385 s on 16 vCPUs (AMD EPYC).", "LAK single point with spin, and hyperfine couplings, in VASP (154 atoms): 1,707 s on 16 vCPUs (Intel Xeon).", "HSE06 single point with spin, and hyperfine couplings, in VASP (154 atoms): 2,591 s on 32 vCPUs (Intel Xeon)."]}